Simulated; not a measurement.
{"formula": "Ti4Fe5Ga", "space_group": "P4/mmm", "property": "magnetic moments under pressure", "method": {"name": "r²SCAN, from cells of slightly less and more volume with the shape and atoms relaxed, at 0 K", "program": "dft", "known_error": "In our tests of r²SCAN on three strongly magnetic metals, the net moment's fall with pressure was within 12% of the measured one in two of them, but three times too small in YFe₂, and in 29 crystals whose d ln m/d ln V was 1 or more, another meta-GGA found no magnetic order in half, and typically differed by a factor of two in the rest."}, "notes": ["The remaining notes are on the crystal's structure and ground state.", "r²SCAN puts the magnetic metals Cr, Fe and Co too low in energy beside many of their compounds, so one that has been made can seem unstable, most of all where that element is among its competing phases."], "caution": "The crystal's structure or ground state is in some doubt; see the notes after the results.", "values": {"log_moment_slope_with_log_volume": 14.4, "hydrostatic_bulk_modulus_GPa": 174}, "structure": {"cell": {"a": 2.937, "c": 14.504}, "sites": [["Ti", "2g", 0, 0, 0.102], ["Ti", "2g", 0, 0, 0.306], ["Fe", "1c", 0.5, 0.5, 0], ["Fe", "2h", 0.5, 0.5, 0.2008], ["Fe", "2h", 0.5, 0.5, 0.4018], ["Ga", "1b", 0, 0, 0.5]], "relaxed_in": "r²SCAN", "starting_structure": "a calculated one from the Alexandria database"}, "ground_state": {"method": "r²SCAN", "program": "dft", "energy_above_hull_meV_per_atom": 112, "magnetic_order": "antiferromagnetic", "kind_of_order_is_decided_in_this_method": false}, "notes_on_the_results": {"notes": ["With 2% less and more volume (steps of 0.02 in ln V), and the shape and atoms relaxed, in the same magnetic order, the pressure changes by +3.64 and −3.33 GPa, which is a bulk modulus of 174 GPa. Each 1% of volume changes a by 0.34% and c by 0.33%.", "The integral of the spin density's size, which is 0.19 μB per atom, changes by −32.12% when squeezed and by +25.43% when stretched, so d ln m/d ln V is 14.39.", "The remaining notes are on the crystal's structure and ground state.", "The magnetic order is undecided, since the lowest states are too close to rank with confidence. DFT often gives a metal weak moments that the real one lacks, so this one's may not be real."]}, "run_times": {"this_property": ["r²SCAN relaxation in a fixed cell, 6 runs (20 atoms, 392 k-points, spin-polarised): from 68 s (2 steps) to 3.0 min (4 steps) on 16 vCPUs (Intel Xeon), summing to 9.9 min."]}}